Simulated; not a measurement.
{"formula": "Y4Co7Sn6", "space_group": "Im-3m", "property": "Mössbauer parameters", "of": {"nucleus": "119Sn"}, "method": {"name": "r²SCAN", "program": "dft", "known_error": "In our tests its isomer shifts missed 27 measured ones by 0.12 mm/s on average, and its splittings were typically a quarter off, and too large for tin(II)."}, "notes": ["The parameters are for atoms at rest. Velocities are for the γ ray of 23.87 keV. The splitting has the sign of eQVzz, for the excited level's tabulated quadrupole moment Q of −132 mb (Stone, IAEA, INDC(NDS)-0833, 2021).", "The hyperfine field rests on the calculated magnetic order, leaves out its orbital and dipolar parts, and isn't given as a value. At Sb in Pd₂MnSb it was 15% too large (Phys. Rev. C 13, OSTI 7362589).", "The isomer shift is against CaSnO₃ or SnO₂, from the density at the nucleus by a straight line that is fitted to the measured shifts of 27 sites. How well it ranks similar crystals hasn't been tested.", "Spin–orbit coupling is left out, which can move the gradients at and beside Sn. In our tests it moved some heavy elements' by next to nothing, and Bi's in Bi₂Se₃ by over half.", "The gradients are those of the magnetic state, whose order, uneven filling of the orbitals or slight distortion can give a site a gradient or an asymmetry that the structure's symmetry forbids.", "A range runs over a site's atoms, which the magnetic state makes differ.", "The remaining notes are on the crystal's structure and ground state.", "r²SCAN puts the magnetic metals Cr, Fe and Co too low in energy beside many of their compounds, so one that has been made can seem unstable, most of all where that element is among its competing phases.", "r²SCAN can give a metal moments that are too large, or that the real one lacks, and can choose the wrong order."], "caution": "The crystal's structure or ground state is in some doubt; see the notes after the results.", "values": {"sites": {"Sn": {"isomer_shift_mm_per_s": 1.77, "quadrupole_splitting_mm_per_s": {"from": -0.89, "to": -0.7}, "Vzz_1e21_V_per_m2": {"from": 8.4, "to": 10.7}, "asymmetry": {"from": 0.06, "to": 0.09}, "Vzz_axis": "along ⟨100⟩ (towards a neighbouring Co)", "contact_hyperfine_field_T": null}}}, "structure": {"cell": {"a": 8.62}, "sites": [["Y", "8c", 0.25, 0.25, 0.25], ["Co", "2a", 0, 0, 0], ["Co", "12d", 0.25, 0, 0.5], ["Sn", "12e", 0.3167, 0, 0]], "relaxed_in": "r²SCAN", "starting_structure": "a guess, made by putting other elements into a known structure and scaling its cell"}, "ground_state": {"method": "r²SCAN", "program": "dft", "energy_above_hull_meV_per_atom": 144, "magnetic_order": "antiferromagnetic"}, "notes_on_the_results": {"notes": ["At Sn the calculation gives a contact hyperfine field of size 2.6 to 9.9 T.", "By Löwdin's projections, Sn's valence shell holds 1.40 s and 3.15 p electrons, of which the p orbital along the axis of Vzz holds 0.95 electrons, and the two across it 1.10 each on average. These counts move charge from anions to cations, so they compare only between sites with like neighbours, and to about 0.03 electron. In our tests an imbalance of under 0.2 electron followed the gradient poorly. In a few test crystals an s electron was worth about +3.6 mm/s of shift, and a p electron −0.4.", "The remaining notes are on the crystal's structure and ground state.", "A non-collinear magnetic order, of which none was calculated, is likely to be lower.", "In its magnetic order, a distortion strains the crystal by up to 0.3%, which is averaged out in the structure that is given."]}, "run_times": {"this_property": ["r²SCAN single point with electric field gradients (34 atoms, 150 k-points, spin-polarised): 24 min on 32 vCPUs (Intel Xeon).", "r²SCAN single point with electric field gradients (34 atoms, 96 k-points, spin-polarised): 17 min on 16 vCPUs (Intel Xeon).", "r²SCAN single point with electric field gradients, with its SCF unconverged, 2 runs (34 atoms, 96 k-points, spin-polarised): 5.5 to 6.6 min each on 16 vCPUs.", "r²SCAN single point (34 atoms, 128 k-points, spin-polarised): 5.8 min on 16 vCPUs (Intel Xeon).", "Together these used 22 vCPU-hours."]}}